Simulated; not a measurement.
{"material": "amorphous Hf₈₀Y₁₁Mg₉ oxide", "family": "amorphous high-κ oxides", "design": {"base": "Hf", "second": "Y", "second_percent": 11, "third": "Mg", "third_percent": 9, "fourth": null, "fourth_percent": 0, "nitrogen": 0}, "nominal_atomic_percent": {"Hf": 28.02, "Mg": 3.15, "O": 64.97, "Y": 3.85}, "method": "One cell of this glass, which learned potentials quenched from the melt and DFT then relaxed. One cell's values scatter about the glass's. Springs kept the hot anions from pairing. So fast a quench leaves more disorder than a real glass has, and the composition may really crystallise or unmix. VASP then calculated the cells in r²SCAN+rVV10 at one k-point, without spin. A cell counts as relaxed if no force is over 0.15 eV/Å. A learned potential proposes how the ions follow a strain or a field, and directions in which it slides are pinned. That can leave one cell's modulus a fifth too high. The moduli are Voigt's averages, an upper bound. Neighbours are counted within 1.32 times the cation's usual distance to its three nearest anions, and their means are over the cations. The mean bond length averages each kind of bond's median. The formation energy is from the elements' crystals and molecules, whose runs had their own cutoff and k-meshes, with no correction. The electrons' responses are plain r²SCAN's. The spectrum is of independent electrons on a finer mesh, with the empty bands raised by HSE06's shift. Tauc's line is fitted where α is 30,000 to 200,000 per cm, and no gap is given where it ends well below the cells' lowest transitions. The index is at 633 nm, from ε∞ in a finite field, with that spectrum's dispersion.", "check_against_measurements": {"summary": "Against measurements on dense films and bulk glasses of oxides and oxynitrides, this method's mean error, and its root-mean-square error in a change, were: density 1% low and 5% (45 cases); Young's modulus 18% low and 21% (29 cases); index 1% high and 3% (34 cases); dielectric constant κ 3% low and 37% (76 cases); Tauc gap 13% low and 23% (31 cases, and 1 with no value). Over amorphous materials of all sorts, they were 1% high and 2% for 50 bond lengths, and 1% high and 13% for 53 coordination numbers. No formation energy or thermal conductivity was compared.", "properties": {"density": {"bar": "met", "least_change_taken_as_resolved": "12%"}, "Young's modulus": {"bar": "missed, with an error in a change of 21% (23% among films), against a bar of 11% and 64% for predicting no change", "least_change_taken_as_resolved": "26%"}, "refractive index": {"bar": "missed, with an error in a change of 4.1% among films, against a bar of 3.5% and 19% for predicting no change", "least_change_taken_as_resolved": "7%"}, "dielectric constant κ": {"bar": "missed, with an error in a change of 37% (45% among films), against a bar of 15% and 90% for predicting no change", "least_change_taken_as_resolved": "57%"}, "Tauc gap": {"bar": "missed, with an error in a change of 23%, against a bar of 9% and 39% for predicting no change", "least_change_taken_as_resolved": "26%"}, "mean bond length": {"bar": "missed, with an error in a change of 2.7% among films, against a bar of 2% and 22% for predicting no change", "least_change_taken_as_resolved": "4%"}, "mean coordination number": {"bar": "missed, with an error in a change of 13% (15% among films), against a bar of 10% and 69% for predicting no change", "least_change_taken_as_resolved": "17%"}}}, "atoms_in_the_cell": {"Hf": 28, "Mg": 3, "O": 65, "Y": 4}, "density_g_per_cm3": 8.653, "youngs_modulus_gpa": 135.571, "mean_coordination": 6.2, "mean_bond_length_angstrom": 2.121, "formation_energy_ev_per_atom": -3.716, "bulk_modulus_gpa": 115.24, "shear_modulus_gpa": 51.986, "failures": [], "structure_from_the_learned_potential": {"cubic_cell_side_angstrom": 10.769, "positions_angstrom": {"Hf": [[0.453, 1.283, 8.859], [7.38, 2.082, 2.886], [6.345, 9.401, 0.47], [3.182, 7.179, 0.868], [8.765, 9.389, 3.517], [6.323, 0.324, 8.144], [5.87, 8.587, 6.045], [1.118, 3.569, 3.715], [0.417, 6.455, 8.892], [5.541, 6.715, 9.203], [3.134, 9.079, 8.971], [7.068, 4.59, 5.095], [5.411, 1.778, 0.128], [2.575, 8.219, 3.99], [2.25, 1.995, 1.017], [0.677, 3.846, 6.68], [6.197, 5.12, 1.341], [8.839, 9.163, 8.561], [9.952, 6.621, 5.584], [3.482, 0.341, 6.315], [4.44, 0.147, 3.216], [0.514, 9.094, 0.885], [9.17, 1.347, 5.737], [8.428, 6.696, 0.085], [4.132, 3.334, 4.162], [5.59, 3.357, 7.66], [0.624, 9.372, 6.613], [10.05, 3.796, 0.86]], "Mg": [[0.959, 0.314, 3.805], [10.661, 6.576, 2.524], [5.784, 7.733, 3.054]], "O": [[10.466, 10.197, 2.309], [4.555, 4.837, 8.384], [8.197, 3.043, 4.564], [7.506, 1.343, 6.862], [1.226, 7.525, 5.416], [5.078, 4.232, 5.788], [1.309, 0.692, 10.612], [7.251, 9.488, 7.26], [5.171, 10.726, 9.975], [6.331, 3.149, 1.297], [8.073, 6.167, 5.223], [3.219, 1.549, 4.669], [10.188, 10.36, 5.046], [2.925, 3.669, 2.647], [7.702, 10.587, 9.619], [3.625, 7.269, 8.418], [4.718, 1.604, 7.314], [2.078, 10.634, 7.848], [7.148, 8.069, 9.753], [5.88, 4.814, 3.372], [9.921, 2.605, 7.341], [6.692, 7.121, 1.385], [0.192, 4.708, 2.365], [9.404, 7.352, 9.15], [2.643, 10.01, 2.987], [6.954, 5.373, 9.94], [3.725, 2.661, 10.342], [1.0, 1.877, 2.574], [5.546, 1.938, 3.742], [3.926, 7.151, 2.712], [2.085, 9.919, 5.342], [8.103, 9.331, 1.599], [4.871, 10.226, 5.111], [9.763, 7.663, 3.835], [4.681, 8.182, 10.482], [0.31, 2.263, 5.133], [6.818, 0.703, 1.291], [1.788, 5.317, 7.765], [1.731, 6.233, 10.444], [7.277, 4.188, 7.085], [4.637, 9.739, 7.562], [9.715, 8.224, 6.81], [5.876, 6.939, 7.218], [4.034, 1.214, 1.585], [10.097, 5.319, 7.414], [8.339, 5.067, 1.408], [7.021, 8.553, 4.378], [2.486, 4.121, 5.291], [1.522, 7.642, 2.27], [1.647, 2.693, 8.129], [10.118, 10.732, 7.644], [4.437, 5.606, 0.253], [10.093, 7.479, 0.918], [10.134, 9.781, 10.141], [8.123, 0.542, 3.963], [4.166, 7.623, 5.212], [5.316, 9.453, 2.217], [9.828, 5.108, 10.074], [9.728, 2.232, 9.994], [1.244, 8.259, 8.307], [2.358, 8.932, 0.07], [6.514, 2.38, 9.2], [0.075, 4.923, 4.955], [1.201, 3.478, 0.182], [9.069, 2.34, 1.825]], "Y": [[8.651, 3.801, 8.681], [2.735, 4.397, 9.636], [9.0, 0.505, 0.589], [3.603, 5.974, 6.582]]}}, "structure_relaxed_by_dft": {"cubic_cell_side_angstrom": 10.746, "positions_angstrom": {"Hf": [[0.456, 1.282, 8.832], [7.361, 2.077, 2.894], [6.318, 9.367, 0.479], [3.182, 7.168, 0.87], [8.751, 9.359, 3.503], [6.307, 0.323, 8.122], [5.859, 8.578, 6.021], [1.12, 3.556, 3.712], [0.412, 6.454, 8.893], [5.531, 6.695, 9.174], [3.161, 9.096, 8.97], [7.055, 4.59, 5.1], [5.397, 1.759, 0.127], [2.56, 8.202, 3.987], [2.246, 1.993, 1.007], [0.679, 3.84, 6.675], [6.19, 5.097, 1.318], [8.815, 9.137, 8.545], [9.937, 6.602, 5.581], [3.474, 0.356, 6.295], [4.415, 0.144, 3.205], [0.538, 9.109, 0.877], [9.159, 1.332, 5.724], [8.416, 6.704, 0.097], [4.142, 3.347, 4.145], [5.571, 3.359, 7.653], [0.634, 9.348, 6.618], [10.031, 3.785, 0.865]], "Mg": [[0.931, 0.323, 3.781], [10.653, 6.573, 2.494], [5.758, 7.696, 3.059]], "O": [[10.427, 10.193, 2.295], [4.547, 4.85, 8.372], [8.175, 3.035, 4.562], [7.498, 1.344, 6.846], [1.24, 7.487, 5.422], [5.064, 4.23, 5.786], [1.284, 0.668, 10.607], [7.239, 9.471, 7.232], [5.125, 10.683, 9.935], [6.318, 3.128, 1.287], [8.048, 6.18, 5.219], [3.205, 1.551, 4.652], [10.173, 10.318, 5.032], [2.921, 3.643, 2.625], [7.666, 10.57, 9.603], [3.618, 7.282, 8.394], [4.721, 1.604, 7.282], [2.071, 10.634, 7.843], [7.13, 8.056, 9.73], [5.863, 4.755, 3.366], [9.916, 2.593, 7.337], [6.661, 7.101, 1.383], [0.211, 4.703, 2.354], [9.356, 7.318, 9.114], [2.604, 10.001, 2.986], [6.946, 5.353, 9.923], [3.718, 2.649, 10.309], [0.979, 1.883, 2.553], [5.513, 1.919, 3.711], [3.905, 7.093, 2.722], [2.1, 9.877, 5.349], [8.087, 9.277, 1.581], [4.871, 10.215, 5.092], [9.757, 7.638, 3.823], [4.678, 8.156, 10.453], [0.304, 2.24, 5.122], [6.787, 0.675, 1.304], [1.778, 5.312, 7.77], [1.737, 6.238, 10.442], [7.266, 4.171, 7.069], [4.631, 9.722, 7.525], [9.703, 8.204, 6.806], [5.859, 6.921, 7.19], [4.018, 1.19, 1.561], [10.078, 5.314, 7.402], [8.324, 5.063, 1.411], [7.011, 8.542, 4.354], [2.481, 4.114, 5.276], [1.52, 7.656, 2.263], [1.666, 2.685, 8.107], [10.094, 10.718, 7.619], [4.432, 5.596, 0.243], [10.107, 7.468, 0.881], [10.098, 9.751, 10.111], [8.109, 0.531, 3.951], [4.172, 7.616, 5.185], [5.275, 9.405, 2.219], [9.814, 5.104, 10.063], [9.707, 2.231, 9.982], [1.236, 8.261, 8.321], [2.382, 8.933, 0.084], [6.498, 2.37, 9.182], [0.06, 4.894, 4.947], [1.196, 3.467, 0.162], [9.034, 2.334, 1.822]], "Y": [[8.632, 3.798, 8.672], [2.742, 4.404, 9.629], [8.967, 0.502, 0.586], [3.584, 5.983, 6.568]]}}, "run_times": ["melt and quench on the learned potential PET-MAD-S 1.6 (with VASP's single points, to correct its pressure), 6 runs (100 atoms): 5,069 to 8,633 s each on 4 vCPUs (AMD EPYC).", "r²SCAN+rVV10 relaxation in VASP, 6 runs (100 atoms): 378 to 617 s each on 16 vCPUs (AMD EPYC, Intel Xeon).", "r²SCAN response to a field in VASP, 4 runs (100 atoms): 1,768 to 2,447 s each on 16 vCPUs (AMD EPYC, Intel Xeon).", "r²SCAN+rVV10 force constants in VASP, 4 runs (100 atoms): 611 to 1,098 s each on 16 vCPUs (AMD EPYC).", "r²SCAN+rVV10 elastic constants in VASP, 6 runs (100 atoms): 867 to 2,503 s each on 16 vCPUs (AMD EPYC, Intel Xeon).", "HSE06 levels in VASP, 4 runs (100 atoms): 309 to 402 s each on 16 vCPUs (AMD EPYC, Intel Xeon).", "r²SCAN optical spectrum in VASP, 4 runs (100 atoms): 569 to 1,016 s each on 16 vCPUs (AMD EPYC, Intel Xeon)."]}